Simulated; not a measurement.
{"formula": "SrLaFeVO6", "space_group": "P1", "property": "magnetic ground state among collinear orders", "method": {"name": "r²SCAN+U (U = 2.5 eV on Fe and 1 eV on V)", "program": "dft", "known_error": "On oxides and halides with a U in our tests, it told rightly whether a magnet has a net moment or is an antiferromagnet in 158 of 184, missed measured ordered moments by 0.3 μB on average, and gave an order to 10 of 11 that really have none. Its competing phases and elements may have used any of our builds. Put on one zero, their energies agreed within 0.13 meV per atom in nine of ten, but about one magnetic run in fifty ended in another state."}, "notes": ["The moments are spins alone, and a site's is that within a sphere whose radius is about 0.4 of its atom's shortest bond.", "A label such as Fe2 counts that element's sites, in the structure's order.", "In our tests on oxides, the gap in r²SCAN with a U missed measured ones by 0.5 eV on average, and was about as often too wide as too narrow.", "With a U, an order of the d orbitals can distort a crystal far more than it really does."], "caution": "Some of these results are doubtful; see the notes after them.", "values": {"magnetic_order": "antiferromagnetic", "kind_of_order_is_decided_in_this_method": true, "net_moment_μB_per_formula_unit": 0.0, "site_moments_μB": {"Fe2": [3.92, -3.92], "Fe1": [3.93, -3.93], "Fe3": [3.94, -3.94], "V3": [0.75, -0.75], "V2": [0.74, -0.74], "V1": [0.74, -0.74], "O13": [0.07, -0.07], "O4": [0.07, -0.07], "O12": [0.08, -0.08], "O3": [0.05, -0.05], "O5": [0.08, -0.08], "O14": [0.03, -0.03], "O11": [0.04, -0.04], "O17": [0.09, -0.09], "O18": [0.04, -0.04], "O6": [0.07, -0.07], "O10": [0.09, -0.09], "O15": [0.05, -0.05], "O2": [0.08, -0.08], "O7": [0.04, -0.04]}, "list_of_orders": [{"order": "spins opposed in none of the V–V pairs at 3.88 Å, all of the Fe–Fe pairs at 3.88 Å, 4/7 of the Fe–V pairs at 3.90 Å, all of the V–V pairs at 3.91 Å and 4/5 of the Fe–Fe pairs at 5.50 Å", "energy_meV_per_magnetic_atom": -48}, {"order": "spins opposed in none of the V–V pairs at 3.88 Å, all of the Fe–Fe pairs at 3.88 Å, 4/7 of the Fe–V pairs at 3.90 Å, all of the V–V pairs at 3.91 Å and 2/5 of the Fe–Fe pairs at 5.50 Å", "energy_meV_per_magnetic_atom": -47}, {"order": "spins opposed in all of the V–V pairs at 3.88 Å, all of the Fe–Fe pairs at 3.88 Å, 4/7 of the Fe–V pairs at 3.90 Å, none of the V–V pairs at 3.91 Å and none of the Fe–Fe pairs at 5.50 Å", "energy_meV_per_magnetic_atom": -47}, {"order": "the ground state's order (spins opposed in all of the V–V pairs at 3.88 Å, all of the Fe–Fe pairs at 3.88 Å, 4/7 of the Fe–V pairs at 3.90 Å, all of the V–V pairs at 3.91 Å and 4/5 of the Fe–Fe pairs at 5.50 Å)", "energy_meV_per_magnetic_atom": -41}, {"order": "spins opposed in all of the V–V pairs at 3.88 Å, all of the Fe–Fe pairs at 3.88 Å, all of the Fe–V pairs at 3.90 Å, all of the V–V pairs at 3.91 Å and none of the Fe–Fe pairs at 5.50 Å", "energy_meV_per_magnetic_atom": -39}, {"order": "Fe opposed to V (spins opposed in none of the V–V pairs at 3.88 Å, none of the Fe–Fe pairs at 3.88 Å, all of the Fe–V pairs at 3.90 Å, none of the V–V pairs at 3.91 Å and none of the Fe–Fe pairs at 5.50 Å)", "energy_meV_per_magnetic_atom": -18.3}, {"order": "parallel spins", "energy_meV_per_magnetic_atom": 0}]}, "structure": {"cell": {"a": 5.489, "b": 5.523, "c": 12.349, "alpha": 102.62, "beta": 102.44, "gamma": 91.4}, "sites": [["Sr", "1a", 0, 0, 0], ["Sr", "1a", 0.3182, 0.3299, 0.6659], ["Sr", "1a", 0.6774, 0.6669, 0.3319], ["La", "1a", 0.1796, 0.1629, 0.3323], ["La", "1a", 0.4976, 0.4984, 0.9984], ["La", "1a", 0.806, 0.8233, 0.6659], ["Fe", "1a", 0.2461, 0.747, 0.5001], ["Fe", "1a", 0.4094, 0.9124, 0.8323], ["Fe", "1a", 0.587, 0.0825, 0.1655], ["V", "1a", 0.0871, 0.5816, 0.1659], ["V", "1a", 0.7487, 0.2454, 0.4977], ["V", "1a", 0.914, 0.4121, 0.8334], ["O", "1a", 0.005, 0.5494, 0.9991], ["O", "1a", 0.0105, 0.0148, 0.4787], ["O", "1a", 0.1198, 0.6632, 0.8106], ["O", "1a", 0.1569, 0.5984, 0.3304], ["O", "1a", 0.1931, 0.1992, 0.8525], ["O", "1a", 0.3145, 0.3197, 0.1481], ["O", "1a", 0.3436, 0.8235, 0.1864], ["O", "1a", 0.3455, 0.8784, 0.6659], ["O", "1a", 0.4916, 0.9352, 0.9997], ["O", "1a", 0.4932, 0.4892, 0.5169], ["O", "1a", 0.5142, 0.9839, 0.4799], ["O", "1a", 0.6429, 0.6407, 0.8157], ["O", "1a", 0.6635, 0.2165, 0.3348], ["O", "1a", 0.6964, 0.1755, 0.8532], ["O", "1a", 0.815, 0.3518, 0.144], ["O", "1a", 0.8316, 0.2637, 0.6665], ["O", "1a", 0.8653, 0.8608, 0.1855], ["O", "1a", 0.9753, 0.5204, 0.5218]], "relaxed_in": "r²SCAN+U (U = 2.5 eV on Fe and 1 eV on V)", "starting_structure": "a calculated one from the Materials Project"}, "ground_state": {"method": "r²SCAN+U", "program": "dft", "energy_above_hull_meV_per_atom": 34}, "notes_on_the_results": {"notes": ["By their coarse meshes of k-points, the list's energies can be several meV off.", "The crystal's relaxation began in space group I-4m2 with 30 atoms in the primitive cell, and didn't keep that symmetry.", "The lowest calculated mixture of competing phases rests on the fitted energy of Fe, with which that metal's compounds are usually off by 0.1 eV for each of its atoms, and seldom by over 0.3. Alloys and other metal-rich compounds of Fe are left out in r²SCAN+U, and one of them might lower the mixture.", "Spins are parallel out to 3.86 Å, and opposed in all of the Fe3–V2 pairs at 3.90 Å and in all of the Fe1–Fe2 pairs at 3.90 Å. The spins form alternating (1 −1 1) layers, 1.3 Å apart. In the usual tetragonal axes of the undistorted crystal, they are (112) layers. The pairs that O bridges at over 140° are Fe–O–V at 3.83 to 3.96 Å (159 to 167°), 4/7 opposed; V–O–V at 3.90 Å (163°) and 3.94 Å (159°), all opposed; and Fe–O–Fe at 3.91 Å (160 to 163°), all opposed.", "This is the lowest state found from 49 collinear starts. The list's distances and energies, per Fe or V atom, are from rougher runs with fewer k-points, on the structure to which parallel spins first relaxed. With the two compared states relaxed and with the full k-points, this state lies 57 meV per Fe or V atom below parallel spins. The order that is lowest in the list was relaxed too, and ended clearly higher. The list leaves out further states, from −42 up.", "Parallel spins gain 10.7 meV per Fe or V atom by a distortion that changes the crystal's symmetry, to which an opposed order led, and the comparison allows for that.", "The electrons with a U may settle in several states, and this is the lowest that a search found in this cell. The orbitals with a U have less symmetry than the starting structure, and the atoms were free to follow. A run that starts from free atoms' orbitals, with high parallel spins, ends instead in a metal. That lies 16 meV per atom above the lowest state that a search of the orbitals finds, with both on a starting guess that a learned potential had relaxed and DFT hadn't."]}}